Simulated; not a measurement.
{"formula": "C21H15NS", "space_group": "P-1", "property": "relaxed structure and formation energy", "method": {"name": "r²SCAN+rVV10", "program": "dft", "known_error": "On molecular and organic crystals with hydrogen in our tests, none with a Hubbard U, it put 14 formation energies 0.1 eV per atom below their measured enthalpies, and made volumes 5% too small, on average. Its competing phases and elements may have used any of our builds. Put on one zero, their energies agreed within 0.13 meV per atom in nine of ten, but about one magnetic run in fifty ended in another state."}, "notes": ["The hull is built from a list of measured and predicted phases of these elements, in the same method. Most of those were relaxed by a learned potential and then loosely by DFT, which in a few left the potential's cell as it was.", "The formation energy leaves out zero-point energy, which matters with so much hydrogen.", "The cohesive energy is relative to free atoms, and not to free molecules.", "An organic compound can lie far above the hull and still keep, since its bonds change only over high barriers.", "The groups are judged by their atoms' distances, and leave out bonds to metals.", "A label such as C1 counts that element's sites, in the structure's order.", "The formation energy is relative to graphite, H₂ molecules, N₂ molecules and orthorhombic S₈.", "Our list of phases has no other structure of this formula, so none was compared.", "In a crystal of molecules, the gap in r²SCAN+rVV10 was typically 35 to 45% narrower than by G₀W₀ in our tests."], "values": {"formation_energy_eV_per_atom": 0.044, "energy_above_hull_meV_per_atom": 193, "cohesive_energy_eV_per_atom": 5.35, "band_gap_eV": 2.25, "gap_is_direct": false, "least_direct_gap_eV": 2.3, "density_g_per_cm3": 1.39, "volume_Å3_per_atom": 9.86, "magnetic_order": "none", "covalent_groups_of_non_metals_per_formula_unit": {"C21H15NS": 1}, "dimensions_of_bonding": 0, "is_polar": false, "nearest_neighbours_Å": {"C–H": 1.08, "C–N": 1.3, "C–C": 1.36, "C–S": 1.73}, "neighbours": {"C1 and C14": "2 C at 1.36 to 1.47 Å (121 to 122° apart) and 1 S at 1.73 to 1.74 Å", "C2, C3, C4, C6, C8, C9, C11, C12, C13, C15, C16, C17, C18, C19 and C20": "1 H at 1.08 to 1.09 Å and 2 C at 1.36 to 1.44 Å (C–C–C 119 to 127°)", "C5 and C10": "1 N at 1.30 to 1.39 Å and 2 C at 1.40 to 1.47 Å", "C7 and C21": "3 C at 1.40 to 1.47 Å", "H1, H2, H3, H4, H5, H6, H7, H8, H9, H10, H11, H12, H13, H14 and H15": "1 C at 1.08 to 1.09 Å", "N": "2 C at 1.30 and 1.39 Å (123° apart)", "S": "2 C at 1.73 and 1.74 Å (103° apart)"}, "lowest_mixture_of_other_formulas": [{"formula": "C", "share_of_atoms": 0.48}, {"formula": "CH4", "space_group": "I-43m", "share_of_atoms": 0.362, "formation_energy_eV_per_atom": -0.258, "structure_is_from": "the Materials Project"}, {"formula": "(NH4)2S", "space_group": "Fm-3m", "share_of_atoms": 0.109, "formation_energy_eV_per_atom": -0.377, "structure_is_from": "OQMD"}, {"formula": "(NH4)2S5", "space_group": "P2_1/c", "share_of_atoms": 0.049, "formation_energy_eV_per_atom": -0.3, "structure_is_from": "the Materials Project"}], "energy_above_that_mixture_meV_per_atom": 193}, "structure": {"cell": {"a": 6.099, "b": 11.811, "c": 11.62, "alpha": 109.08, "beta": 96.61, "gamma": 104.21}, "sites": [["C", "2i", 0.001, 0.1743, 0.184], ["C", "2i", 0.019, 0.7888, 0.4669], ["C", "2i", 0.0285, 0.6666, 0.4403], ["C", "2i", 0.0637, 0.0647, 0.1685], ["C", "2i", 0.0837, 0.4081, 0.2886], ["C", "2i", 0.1246, 0.5957, 0.7866], ["C", "2i", 0.1414, 0.2907, 0.2718], ["C", "2i", 0.14, 0.3268, 0.8989], ["C", "2i", 0.1821, 0.8751, 0.4382], ["C", "2i", 0.2054, 0.6291, 0.3856], ["C", "2i", 0.232, 0.4133, 0.0202], ["C", "2i", 0.2676, 0.0706, 0.2387], ["C", "2i", 0.2409, 0.233, 0.8501], ["C", "2i", 0.2787, 0.6981, 0.8778], ["C", "2i", 0.3575, 0.8382, 0.3836], ["C", "2i", 0.3487, 0.2937, 0.3412], ["C", "2i", 0.3709, 0.7173, 0.3588], ["C", "2i", 0.412, 0.1858, 0.3249], ["C", "2i", 0.4198, 0.4049, 0.0927], ["C", "2i", 0.43, 0.2247, 0.9222], ["C", "2i", 0.4784, 0.6898, 0.9552], ["H", "2i", -0.0095, 0.3315, 0.8423], ["H", "2i", 0.0477, 0.0243, 0.8997], ["H", "2i", 0.0983, 0.4, 0.5364], ["H", "2i", 0.1175, 0.1839, 0.4895], ["H", "2i", 0.1533, 0.5059, 0.7744], ["H", "2i", 0.1736, 0.9701, 0.4581], ["H", "2i", 0.1565, 0.4876, 0.0594], ["H", "2i", 0.1708, 0.1658, 0.7556], ["H", "2i", 0.3142, -0.0149, 0.2254], ["H", "2i", 0.4873, 0.905, 0.3622], ["H", "2i", 0.4588, 0.3837, 0.4084], ["H", "2i", 0.426, 0.8091, 0.6214], ["H", "2i", 0.51, 0.6891, 0.3186], ["H", "2i", 0.4838, 0.47, 0.1883], ["H", "2i", 0.4912, 0.848, 0.1174], ["N", "2i", 0.2358, 0.5119, 0.365], ["S", "2i", 0.2557, 0.848, 0.9149]], "relaxed_in": "r²SCAN+rVV10", "before_relaxation": {"source": "a measured one from the Crystallography Open Database", "space_group": "P-1", "cell": {"a": 6.154, "b": 11.926, "c": 12.317, "alpha": 109.82, "beta": 98.14, "gamma": 104.07}, "sites": [["C", "2i", 0, 0.1753, 0.1826], ["C", "2i", 0.0183, 0.7849, 0.4688], ["C", "2i", 0.0292, 0.6643, 0.4424], ["C", "2i", 0.0619, 0.0674, 0.1677], ["C", "2i", 0.0819, 0.4076, 0.2868], ["C", "2i", 0.1212, 0.5962, 0.7901], ["C", "2i", 0.1389, 0.2903, 0.27], ["C", "2i", 0.1555, 0.3245, 0.8991], ["C", "2i", 0.1698, 0.869, 0.44], ["C", "2i", 0.1956, 0.6277, 0.3878], ["C", "2i", 0.2337, 0.4049, 0.0173], ["C", "2i", 0.2598, 0.0732, 0.2368], ["C", "2i", 0.2638, 0.2388, 0.8532], ["C", "2i", 0.2724, 0.6968, 0.8789], ["C", "2i", 0.3346, 0.832, 0.3857], ["C", "2i", 0.3423, 0.2931, 0.3386], ["C", "2i", 0.3492, 0.7134, 0.3604], ["C", "2i", 0.4024, 0.1867, 0.3222], ["C", "2i", 0.4179, 0.3962, 0.0888], ["C", "2i", 0.449, 0.2311, 0.9246], ["C", "2i", 0.4728, 0.6904, 0.9565], ["H", "2i", 0.0294, 0.3287, 0.851], ["H", "2i", 0.0331, 0.0092, 0.8901], ["H", "2i", 0.0758, 0.3921, 0.5386], ["H", "2i", 0.0931, 0.1908, 0.4935], ["H", "2i", 0.1504, 0.5203, 0.7764], ["H", "2i", 0.161, 0.9497, 0.457], ["H", "2i", 0.1627, 0.4649, 0.0488], ["H", "2i", 0.2127, 0.1851, 0.7732], ["H", "2i", 0.2996, 0.0005, 0.2266], ["H", "2i", 0.4381, 0.8882, 0.3658], ["H", "2i", 0.439, 0.369, 0.3968], ["H", "2i", 0.4606, 0.8093, 0.6314], ["H", "2i", 0.4634, 0.6904, 0.3245], ["H", "2i", 0.4685, 0.4498, 0.1688], ["H", "2i", 0.478, 0.8275, 0.1077], ["N", "2i", 0.2282, 0.5096, 0.3672], ["S", "2i", 0.2558, 0.8473, 0.9153]]}}, "measured": ["Measured at 276 K: a = 6.154 Å, b = 11.926 Å, c = 12.317 Å, α = 109.82°, β = 98.14° and γ = 104.07° (Ma et al., The Journal of organic chemistry, 2018; COD 4035316). The relaxed volume is 6.3% smaller. In the measured cell, the relaxed fractional coordinates put every atom but H within 0.16 Å of its measured place, and every H within 0.34 Å. A measured place of H is often rough, above all where it was found with X-rays, which hardly see H and put it too near the atom that it is bonded to."], "notes_on_the_results": {"notes": ["DFT reaches this structure both by itself and after a learned potential has taken the relaxation's first steps. No distortion of lower symmetry was looked for, except any that an order of spins or orbitals brings, so the crystal may be unstable against one.", "Its volume ends 6% smaller than in the measured structure from which it began. The calculation leaves out thermal and zero-point expansion.", "The strongest bonds, judged by their lengths, form separate C₂₁H₁₅NS groups, and the shortest contact between those is H–H at 2.28 Å. Between atoms other than H it is C–C at 3.23 Å.", "No moments survive from a start with parallel spins.", "The band gap is indirect, from Γ to the zone-boundary point k = (0.5, 0, 0). The least direct gap lies at the zone-boundary point k = (0.5, 0, 0). Here k is in the reciprocal axes of the conventional cell."]}, "run_times": {"relaxation_and_ground_state": ["The learned potential PET-MAD, first guess at the structure, which DFT may not use (76 atoms): 64 s on 4 vCPUs (AMD EPYC).", "r²SCAN+rVV10 single point, 2 runs (76 atoms, spin-polarised): 11 s (12 k-points) and 37 s (16 k-points) on 16 vCPUs.", "r²SCAN+rVV10 relaxation, 4 runs (76 atoms): from 9 s (16 k-points, 2 steps) to 28 s (12 k-points, 13 steps) on 16 vCPUs (AMD EPYC), summing to 77 s.", "r²SCAN+rVV10 single point with band energies, 2 runs (76 atoms, 16 k-points): 19 s (bands at 37 k-points) and 20 s (bands at 67 k-points) on 16 vCPUs (AMD EPYC).", "Together these used 48 vCPU-minutes."]}}